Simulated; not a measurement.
{"formula": "Sr3Ti2O7", "space_group": "I4/mmm", "property": "the gap and the moments in a hybrid functional", "method": {"name": "a hybrid functional, starting from the crystal as relaxed in r²SCAN", "program": "dft", "settings": {"hybrid": "r2SCAN0"}, "run_in": "r²SCAN0", "as_run": ["The DFT code calculated the crystal as relaxed in r²SCAN, with no atom moved, in r²SCAN0, which has 25% exact exchange at every range, with the rest of exchange and correlation from r²SCAN."], "in_general": "Bands and any moments are made self-consistent in the hybrid from the ground state's magnetic order, with atoms held and without spin–orbit coupling. The less a crystal screens, the more exact exchange it needs. In our tests against 125 nonmagnetic solids' measured gaps, HSE06 was mostly nearer where PBE0 gave under 5 eV, which averaged 0.5 too wide. PBE0 was nearer above. Beyond 6.5 eV both fell short. The DFT code gives the levels and the moments, and our own scripts find the band edges among them."}, "notes": ["The DFT code calculated the crystal as relaxed in r²SCAN, with no atom moved, in r²SCAN0, which has 25% exact exchange at every range, with the rest of exchange and correlation from r²SCAN."], "structure": {"cell": {"a": 3.902, "c": 20.343}, "sites": [["Sr", "2a", 0, 0, 0], ["Sr", "4e", 0, 0, 0.1843], ["Ti", "4e", 0, 0, 0.4024], ["O", "2b", 0, 0, 0.5], ["O", "4e", 0, 0, 0.3064], ["O", "8g", 0, 0.5, 0.0961]], "relaxed_in": "r²SCAN", "starting_structure": "a measured one from the Crystallography Open Database"}, "values": {"band_gap_by_r²SCAN0_in_eV": 4.49}, "notes_on_the_results": {"notes": ["Band gap (r²SCAN0): 4.49 eV, indirect, from the zone-boundary point k = (0.5, 0.5, 0) to Γ. The least direct gap is 4.77 eV, at Γ. r²SCAN's own gap is 2.35 eV, and its least direct gap is 2.62 eV. Here k is in the reciprocal axes of the conventional cell."]}, "run_times": {"this_calculation": ["r²SCAN0 single point with band energies (12 atoms, 64 k-points, bands at 4 k-points): 22 s on 16 vCPUs (AMD EPYC)."]}}